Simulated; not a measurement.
{"formula": "CaPt4Zn4", "space_group": "P4_2/nmc", "property": "relaxed structure and formation energy", "method": {"name": "r²SCAN", "program": "our DFT code", "known_error": "On alloys and other crystals with few anions or none in our tests, it missed measured formation enthalpies by 0.05 eV per atom and volumes by 1.5% on average. Its competing phases and elements may have used any of our builds. Put on one zero, their energies agreed within 0.13 meV per atom in nine of ten, but about one magnetic run in fifty ended in another state."}, "notes": ["A learned potential took the relaxation's first steps, and DFT finished it. No distortion of lower symmetry was looked for, except any that an order of spins or orbitals brings, so the crystal may be unstable against one.", "The values with spin–orbit coupling rest on a further run, with no atom moved. All the others leave it out. In our tests on six compounds, our DFT code and VASP differed by 0.01 eV per atom on average in the coupling's effect on the formation energy.", "The hull is built from a list of measured and predicted phases of these elements, in the same method. Most of those were relaxed by a learned potential and then loosely by DFT, which in a few left the potential's cell as it was.", "In our tests the cohesive energies of 22 transition metals missed by 0.4 eV per atom on average, and a compound carries its elements' errors in proportion.", "The states at the Fermi level are averaged over about 0.1 eV.", "The formation energy is relative to fcc Ca, fcc Pt and hcp Zn.", "Our list of phases has no other structure of this formula, so none was compared."], "structure": {"origin_choice": 2, "cell": {"a": 5.875, "c": 8.929}, "sites": [["Ca", "2a", 0.75, 0.25, 0.75], ["Pt", "8g", 0.25, 0.0228, 0.6564], ["Zn", "8g", 0.25, 0.0373, 0.9525]], "relaxed_in": "r²SCAN", "before_relaxation": {"source": "a calculated one from the Alexandria database", "space_group": "P4_2/nmc", "origin_choice": 2, "cell": {"a": 5.924, "c": 9.078}, "sites": [["Ca", "2a", 0.75, 0.25, 0.75], ["Pt", "8g", 0.25, 0.0244, 0.6585], ["Zn", "8g", 0.25, 0.0353, 0.9538]]}}, "values": {"formation_energy_eV_per_atom": -0.628, "energy_above_hull_meV_per_atom": 100, "cohesive_energy_eV_per_atom": 4.04, "band_gap_eV": 0.0, "states_at_fermi_level_per_eV_per_atom": 0.35, "unenhanced_sommerfeld_coefficient_mJ_per_K2_per_mol_of_atoms": 0.82, "density_g_per_cm3": 11.66, "volume_Å3_per_atom": 17.12, "magnetic_order": "none", "formation_energy_with_spin_orbit_eV_per_atom": -0.602, "band_gap_with_spin_orbit_eV": 0.0, "states_at_fermi_level_with_spin_orbit_per_eV_per_atom": 0.38, "dimensions_of_bonding": 3, "is_polar": false, "nearest_neighbours_Å": {"Zn–Zn": 2.5, "Pt–Zn": 2.52, "Ca–Zn": 3.15}, "neighbours": {"Ca": "12 Zn (4 at 3.15 and 8 at 3.67 Å) and 8 Pt at 3.33 Å", "Pt": "5 Zn (2 at 2.52, 2 at 2.58 and 1 at 2.65 Å), 3 Pt (1 at 2.67 and 2 at 2.82 Å) and 2 Ca at 3.33 Å [1 more Pt at 3.21 Å]", "Zn": "4 Zn (1 at 2.50, 2 at 3.09 and 1 at 3.38 Å), 5 Pt (2 at 2.52, 2 at 2.58 and 1 at 2.65 Å) and 3 Ca (1 at 3.15 and 2 at 3.67 Å)"}, "lowest_mixture_of_other_formulas": [{"formula": "PtZn", "space_group": "P4/mmm", "share_of_atoms": 0.444, "formation_energy_eV_per_atom": -0.632, "structure_is_from": "the Materials Project"}, {"formula": "CaPt2Zn3", "space_group": "P6/mmm", "share_of_atoms": 0.333, "formation_energy_eV_per_atom": -0.729, "structure_is_by_analogy": true}, {"formula": "CaPt2Zn", "space_group": "R-3m", "share_of_atoms": 0.222, "formation_energy_eV_per_atom": -0.917, "structure_is_by_analogy": true}], "energy_above_that_mixture_meV_per_atom": 100}, "notes_on_the_results": {"notes": ["No lower state came from starting with parallel spins."]}, "run_times": {"relaxation_and_ground_state": ["The learned potential PET-MAD, first guess at the structure, which DFT may not use (18 atoms): 12 s on 4 vCPUs (AMD EPYC).", "Our DFT code, r²SCAN single point, 5 runs (18 atoms): from 16 s (100 k-points, light settings) to 41 s (100 k-points, spin-polarised, light settings) on 4 vCPUs (Intel Xeon), summing to 2.4 min.", "Our DFT code, r²SCAN relaxation (18 atoms, 150 k-points, 5 steps): 11 s on 16 vCPUs (Intel Xeon).", "Our DFT code, r²SCAN single point with band energies (18 atoms, 150 k-points, bands at 88 k-points): 11 s on 16 vCPUs (AMD EPYC).", "Our DFT code, r²SCAN single point with density of states (18 atoms, 64 k-points, 512-point k-mesh for the density of states): 13 s on 16 vCPUs (Intel Xeon).", "Our DFT code, r²SCAN+SOC single point with density of states (18 atoms, 64 k-points, 512-point k-mesh for the density of states): 34 s on 16 vCPUs (AMD EPYC).", "Together these used 29 vCPU-minutes."]}}